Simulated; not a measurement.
{"formula": "LiNbCl6", "space_group": "R-3", "property": "point defect", "of": {"defect": "interstitial H"}, "method": {"name": "r²SCAN+rVV10 supercell at one k-point, searched from several starting structures in PBEsol, corrected for its size, and set against HSE06's band edges", "program": "VASP 6.6.1, with our DFT code for the band edges and the permittivity, and pydefect 0.10.1 for the correction"}, "notes": ["Charges from +1 to −1 were calculated, in a supercell of 48 atoms whose images lie 10.9 Å apart. There, at one mean-value k-point, away from Γ, VASP relaxed ten defect structures with PBEsol, and then, with r²SCAN+rVV10, the best at each charge that the defect held. A relaxation stops, often at its first step in the second functional, once it is predicted to gain under 4 meV more in the first or 8 meV in the second, and that gain is counted. One that runs out of steps may have up to 50 meV left. The size correction (after Kumagai and Oba) uses a static permittivity of 13.7 to 18.7 by axis.", "Only its likeliest places were calculated, so a lower one may have been missed. Only the nearest neighbours are listed, so longer bonds may be left out. HSE06 often makes so wide a gap too narrow, by a few tenths of an eV or, in the widest, by over 2 eV, so levels may lie further from one edge or both than is given, and one just inside the true gap may be missed. The edges' error also passes into the formation energies of charged states, and of those with a shallow or localised carrier.", "The remaining notes are on the crystal's structure and ground state.", "The gap of a halide in r²SCAN+rVV10 is typically 25 to 35% too narrow, by our tests."], "caution": "Some of these results are doubtful; see the notes after them.", "structure": {"cell": {"a": 6.137, "c": 16.871}, "sites": [["Li", "3a", 0, 0, 0], ["Nb", "3b", 0, 0, 0.5], ["Cl", "18f", 0, 0.3153, 0.5805]], "relaxed_in": "r²SCAN+rVV10", "starting_structure": "a calculated one from the Alexandria database"}, "values": {"host_band_gap_eV": 3.13, "stable_charges": [1, 0], "further_charges_may_be_stable": true, "transition_levels": [{"charges": "+1/0", "above_valence_band_eV": 2.4, "below_conduction_band_eV": 0.73, "kind": "electron localised at the defect"}], "formation_energy_with_fermi_level_at_valence_band_top_eV": {"+1": -1.5, "0": 0.89, "-1": 4.8}, "formation_energy_with_fermi_level_in_mid_gap_eV": 0.06, "growth_for_these_energies": {"favours_the_defect": "most", "chemical_potentials_from_elements_at_0_K_eV": {"H": -0.71}, "in_equilibrium_with": ["H₂ gas at 1000 K and 1 bar"]}, "unpaired_electrons": {"+1": 0, "0": 1}, "capture_of_a_carrier": {"charge_before": 0, "captures": "hole", "zero_phonon_line_eV": 2.39, "relaxation_energy_eV": 0.6, "mean_phonon_energy_meV": 51, "huang_rhys_factor": 11.9, "classical_barrier_to_nonradiative_capture_eV": 1.33, "emission_peak_if_radiative_eV": 1.79, "emission_width_at_300_K_eV": 0.47}}, "ground_state": {"method": "r²SCAN+rVV10", "program": "our DFT code", "energy_above_hull_meV_per_atom": 21, "magnetic_order": "none"}, "notes_on_the_results": {"notes": ["The perfect crystal gains by a distortion that a defect or a carrier set off in another calculation, so it is probably unstable at 0 K, and these numbers are for the undistorted form.", "Aligned by the mean electrostatic potential, HSE06's valence-band top lies 0.51 eV below r²SCAN+rVV10's, and its conduction-band bottom 0.28 eV above r²SCAN+rVV10's, whose gap is 2.33 eV with the supercell's settings. Unless it is said below, a deep level stays put while those edges move, so its depth changes by that edge's shift.", "At the level (+1/0) the electron is localised on a single Nb (one with 6 Cl neighbours). Its energy is taken from the orbital that it fills, in the distorted cell with that orbital empty, since r²SCAN would spread it out, and moves with the conduction-band bottom from r²SCAN to HSE06. It isn't known whether the defect can turn negative, since no starting structure put a second electron into the first one's distortion.", "At a charge of +1, it has 2 Cl at 1.43 to 1.74 Å. At a charge of 0 the defect has the localised electron. 78% of its orbital is on one Nb, with 12% in all on two Cl nearby. The Nb's 6 bonds to Cl, of 2.28 to 2.70 Å, lengthen by between 0.02 and 0.07 Å.", "At a charge of −1 it or the atoms near it can rearrange, but the best such structure that was found misses being stable by 0.78 eV where it comes nearest: it has 1 Nb at 1.69 Å.", "At a charge of 0 the defect can capture a hole from the valence-band top, which frees 2.39 eV. The atoms then move, by 2.4 amu^½ Å in mass-weighted distance, and give 0.60 eV to phonons, so the emission peaks at 1.79 eV. Of that relaxation, 0.33 eV is the correction for the cell's size, mostly for the ions' polarisation beyond it. The motion and its forces are only those within the cell. By the forces that set off that motion, the phonons' mean energy is 51 meV, and so the Huang–Rhys factor is 12. That makes the band 0.41 eV wide at half its height in the cold, and 0.47 eV at 300 K. The two states' parabolas cross 1.3 eV up, which is the classical barrier to capture without light. Any error in HSE06's gap passes into these energies. Stiff modes rule the phonons' mean energy, so the Huang–Rhys factor is a lower bound. The hole is taken from its band's edge, though by this method it first traps itself in this crystal, by 0.72 eV, which would lower the zero-phonon line by as much. In our tests in GaN, this method's emission peaks were 0.15 to 0.9 eV too low.", "By this method an electron also traps itself in the perfect crystal, by 0.26 eV, so no more than the rest of its depth binds it to the defect.", "H₂ is taken as no richer than at 1000 K and 1 bar, and all else is at 0 K. Steam and hydrogen's other gaseous compounds are counted only as solids at 0 K, so in a crystal that hydrogen reduces easily the true formation energy is higher. With the Fermi level less than 1.50 eV above the valence-band top its energy is below zero, so it would form until it had pushed the Fermi level back."], "on_the_method": {"known_error": "This sort of defect wasn't checked systematically, but donors' levels deeper than 0.1 eV were 0.4 eV from measured ones on average, and anion vacancies' 0.6 eV; formation energies were 0.5 eV off for Schottky and Frenkel pairs, nearly all in halides, and a like calculation of neutral oxygen vacancies was 0.8 eV off."}}, "run_times": {"this_property": ["Our DFT code, r²SCAN single point, 2 runs (8 atoms): 3 s (4×4×4 k-mesh) and 5 s (6×6×6 k-mesh) on 4 vCPUs (Intel Xeon).", "Our DFT code, r²SCAN single point with band energies, 4 runs (8 atoms): from 4 s (4×4×4 k-mesh, bands at 26 k-points) to 5 s (4×4×4 k-mesh, bands at 30 k-points) on 4 vCPUs (Intel Xeon), summing to 18 s.", "Our DFT code, HSE06 single point with band energies (8 atoms, 4×4×4 k-mesh, bands at 3 k-points): 22 s on 16 vCPUs (AMD EPYC).", "Our DFT code, r²SCAN DFPT Γ-point phonons, permittivity and Born charges with their ground state (8 atoms, 98 k-points, further k-points of its own for the field's response): 18 s on 16 vCPUs (AMD EPYC).", "pydefect, finite-size charge corrections, 15 runs: 2 to 3 s each on 4 vCPUs (AMD EPYC), summing to 34 s.", "Its runs, timed or not, include those on the perfect crystal, and any on an element, but not those behind its hull of competing phases."]}}